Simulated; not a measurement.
{"formula": "CdZn2Te3", "space_group": "Cc", "property": "point defect", "of": {"defect": "Zn on Cd's site"}, "method": {"name": "HSE06 supercell at one k-point, with the atoms held where r²SCAN+rVV10 left them after a search in PBEsol, and corrected for its size", "program": "VASP 6.6.1, with our DFT code for the band gap and the permittivities, and pydefect 0.10.1 for the correction"}, "notes": ["Charges from +2 to −2 were calculated, in a supercell of 48 atoms whose images lie 11.6 Å apart. There, at one mean-value k-point, away from Γ, VASP relaxed 15 defect structures with PBEsol, and then, with r²SCAN+rVV10, the best at each charge that the defect held. A relaxation stops, often at its first step in the second functional, once it is predicted to gain under 4 meV more in the first or 8 meV in the second, and that gain is counted. One that runs out of steps may have up to 50 meV left. The size correction (after Kumagai and Oba) uses a static permittivity of 10.4 to 10.5 by axis.", "An electron that might trap itself beside it wasn't sought. Only the nearest neighbours are listed, so longer bonds may be left out.", "The remaining notes are on the crystal's structure and ground state.", "The gap in r²SCAN+rVV10 is typically 20 to 30% too narrow, by our tests.", "With spin–orbit coupling a gap in r²SCAN+rVV10 is usually too narrow, so it needn't be nearer the real one than the gap without."], "values": {"host_band_gap_eV": 2.01, "stable_charges": [0], "transition_levels": []}, "structure": {"cell": {"a": 7.614, "b": 13.23, "c": 7.596, "beta": 109.18}, "sites": [["Cd", "4a", 0, 0.086, 0], ["Zn", "4a", 0.0006, 0.4169, 0.0019], ["Zn", "4a", 0.0008, 0.2542, 0.5026], ["Te", "4a", 0.1092, 0.4183, 0.3699], ["Te", "4a", 0.133, 0.2598, 0.8716], ["Te", "4a", 0.1357, 0.0927, 0.3904]], "relaxed_in": "r²SCAN+rVV10", "starting_structure": "a calculated one from the Alexandria database"}, "ground_state": {"method": "r²SCAN+rVV10", "program": "our DFT code", "energy_above_hull_meV_per_atom": 5, "magnetic_order": "none"}, "notes_on_the_results": {"notes": ["VASP then ran HSE06 on one of the defect's structures and on the perfect cell, with the atoms held. Those are the states that were stable in r²SCAN or might become so, and the hybrid hasn't tested any other charge. The valence-band top is the perfect cell's highest level, moved by r²SCAN's step from its k-point to the true top, and the gap of 2.0 eV is HSE06's by our DFT code. These values leave out spin–orbit coupling, which narrows the ground state's gap by 0.27 eV.", "The defect is neutral at every Fermi level, with no level found in the gap. No positive state was found to be stable in the gap. No negative state was found to be stable in the gap.", "Counting from the valence-band top, the study from r²SCAN+rVV10's energies, in the same gap, has no level in the gap.", "At a charge of 0, it has 4 Te at 2.67 Å, where Cd had 4 Te at 2.81 Å."], "on_the_method": {"known_error": "This sort of defect wasn't checked systematically, but donors' levels deeper than 0.1 eV were 0.3 eV from measured ones on average, and anion vacancies' 0.5 eV."}}, "run_times": {"this_property": ["Our DFT code, r²SCAN single point, 2 runs (12 atoms): 14 s (3×3×3 k-mesh) and 1.9 min (5×5×5 k-mesh) on 4 vCPUs.", "Our DFT code, r²SCAN single point with band energies (12 atoms, 3×3×3 k-mesh, bands at 72 k-points): 14 s on 16 vCPUs (AMD EPYC).", "Our DFT code, r²SCAN single point with band energies (12 atoms, 3×3×3 k-mesh, bands at 5 k-points): 17 s on 4 vCPUs (Intel Xeon Platinum 8488C).", "Our DFT code, HSE06 single point (12 atoms, 3×3×3 k-mesh): 80 s on 16 vCPUs (Intel Xeon).", "Our DFT code, r²SCAN single point with band energies (12 atoms, 4×4×4 k-mesh, bands at 4 k-points): 27 s on 4 vCPUs (Intel Xeon Platinum 8488C).", "Our DFT code, r²SCAN DFPT Γ-point phonons, permittivity and Born charges with their ground state (12 atoms, 36 k-points, 135-point k-mesh for the density and further k-points of its own for the field's response): 2.5 min on 16 vCPUs (AMD EPYC).", "pydefect, finite-size charge corrections, 12 runs: 2 s each on 4 vCPUs (AMD EPYC), summing to 24 s.", "Its runs, timed or not, include those on the perfect crystal, and the semilocal search for the defect's structures."]}}